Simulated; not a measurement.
{"formula": "Ba2Pd4In5", "space_group": "Fmmm", "property": "relaxed structure and formation energy", "method": {"name": "r²SCAN", "program": "dft", "known_error": "On alloys and other crystals with few anions or none in our tests, it missed measured formation enthalpies by 0.05 eV per atom and volumes by 1.5% on average. Its competing phases and elements may have used any of our builds. Put on one zero, their energies agreed within 0.13 meV per atom in nine of ten, but about one magnetic run in fifty ended in another state."}, "notes": ["A learned potential took the relaxation's first steps, and DFT finished it. No distortion of lower symmetry was looked for, except any that an order of spins or orbitals brings, so the crystal may be unstable against one.", "The hull is built from a list of measured and predicted phases of these elements, in the same method. Most of those were relaxed by a learned potential and then loosely by DFT, which in a few left the potential's cell as it was.", "In our tests the cohesive energies of 22 transition metals missed by 0.4 eV per atom on average, and a compound carries its elements' errors in proportion.", "The states at the Fermi level are averaged over about 0.1 eV.", "A label such as In1 counts that element's sites, in the structure's order.", "The formation energy is relative to bcc Ba, fcc Pd (ferromagnetic in r²SCAN, unlike the real metal; the moments lower that metal by about 10 meV per Pd atom) and tetragonal In.", "Our list of phases has no other structure of this formula, so none was compared."], "values": {"formation_energy_eV_per_atom": -0.599, "energy_above_hull_meV_per_atom": 75, "cohesive_energy_eV_per_atom": 3.55, "band_gap_eV": 0.0, "states_at_fermi_level_per_eV_per_atom": 0.49, "unenhanced_sommerfeld_coefficient_mJ_per_K2_per_mol_of_atoms": 1.15, "density_g_per_cm3": 7.61, "volume_Å3_per_atom": 25.27, "magnetic_order": "none", "dimensions_of_bonding": 3, "is_polar": false, "nearest_neighbours_Å": {"Pd–In": 2.66, "Ba–Pd": 3.58}, "neighbours": {"Ba": "8 Pd (4 at 3.58, 2 at 3.93 and 2 at 3.95 Å), 10 In (4 at 3.63, 2 at 3.87 and 4 at 3.95 Å) and 3 Ba at 4.55 Å", "Pd": "5 In (1 at 2.66, 2 at 2.70 and 2 at 2.80 Å), 1 Pd at 3.41 Å and 4 Ba (2 at 3.58, 1 at 3.93 and 1 at 3.95 Å) [2 more Pd at 3.85 Å]", "In1": "4 Pd at 2.66 Å, 4 In at 3.23 Å and 4 Ba at 3.87 Å [distorted icosahedron]", "In2": "4 Pd at 2.80 Å, 4 In (2 at 3.14 and 2 at 3.23 Å) and 4 Ba at 3.95 Å [2 more In at 3.92 Å]", "In3": "4 Pd at 2.70 Å, 2 In at 3.14 Å and 4 Ba at 3.63 Å"}, "lowest_mixture_of_other_formulas": [{"formula": "BaPdIn2", "space_group": "Cmcm", "share_of_atoms": 0.485, "formation_energy_eV_per_atom": -0.685, "structure_is_from": "the Materials Project"}, {"formula": "BaPd3In2", "space_group": "P6mm", "share_of_atoms": 0.364, "formation_energy_eV_per_atom": -0.707, "structure_is_from": "our own calculations"}, {"formula": "Pd2In3", "space_group": "P-3m1", "share_of_atoms": 0.151, "formation_energy_eV_per_atom": -0.556, "structure_is_from": "the Materials Project"}], "energy_above_that_mixture_meV_per_atom": 75}, "structure": {"cell": {"a": 6.272, "b": 11.294, "c": 15.696}, "sites": [["Ba", "8i", 0, 0, 0.355], ["Pd", "16m", 0, 0.1511, 0.1297], ["In", "4a", 0, 0, 0], ["In", "8e", 0.25, 0.25, 0], ["In", "8f", 0.25, 0.25, 0.25]], "relaxed_in": "r²SCAN", "before_relaxation": {"source": "a calculated one from the Alexandria database", "space_group": "Fmmm", "cell": {"a": 6.34, "b": 11.558, "c": 15.627}, "sites": [["Ba", "8i", 0, 0, 0.3534], ["Pd", "16m", 0, 0.1485, 0.1304], ["In", "4a", 0, 0, 0], ["In", "8e", 0.25, 0.25, 0], ["In", "8f", 0.25, 0.25, 0.25]]}}, "notes_on_the_results": {"notes": ["No lower state came from starting with parallel or opposed spins."]}, "run_times": {"relaxation_and_ground_state": ["The learned potential PET-MAD, first guess at the structure, which DFT may not use (11 atoms): 15 s on 4 vCPUs (AMD EPYC).", "r²SCAN single point, 8 runs (11 atoms): from 9 s (108 k-points, light settings) to 28 s (108 k-points, spin-polarised, light settings) on 4 vCPUs (AMD EPYC), summing to 2.4 min.", "r²SCAN single point, 4 runs: from 9 s (11 atoms, 108 k-points, spin-polarised, light settings) to 15 s (22 atoms, 72 k-points, spin-polarised, light settings) on 16 vCPUs, summing to 51 s.", "r²SCAN relaxation, 2 runs (11 atoms): 14 s (144 k-points, 8 steps) and 28 s (384 k-points, 7 steps) on 16 vCPUs (AMD EPYC).", "r²SCAN single point with band energies (11 atoms, 160 k-points, bands at 160 k-points): 19 s on 16 vCPUs (AMD EPYC).", "Together these used 40 vCPU-minutes."]}}